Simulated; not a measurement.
{"formula": "YCo2AlC", "space_group": "Cmcm", "property": "optical response and colour of a metal", "method": {"name": "r²SCAN", "program": "dft", "known_error": "In our tests on 21 metals, its reflectance near 633 nm missed the measured one by 4 percentage points in the median, but by 19 to 28 in copper, TiN and AuAl₂, and in an earlier test by 38 in VN."}, "notes": ["The spectrum is that of independent particles, without local fields or spin–orbit coupling. The free electrons' damping isn't calculated, but taken as 0.1 eV. The transitions between bands are smeared by 0.1 eV, and their lifetimes, which would smooth peaks and dips, are left out.", "A reflectance is a flat surface's at normal incidence, and the colour is that of its mirror reflection in daylight. They and ε are means over polarisations. The film is free-standing and has that mean ε, and the sunlight is AM1.5G. The sphere is far smaller than the wavelength, and a value for a range is a mean over photon energy.", "The lowest plasmon is taken as the first energy at which ε₁ rises through zero with an ε₂ under 2, or under 5 if that zero is sharp. The strongest peak of energy loss can lie far higher. Over 8 eV ε₁ often grazes zero, so the plasmon can be many eV wide, and another zero could have counted. Its energy hasn't been tested against measurement.", "The remaining notes are on the crystal's structure and ground state.", "r²SCAN puts the magnetic metals Cr, Fe and Co too low in energy beside many of their compounds, so one that has been made can seem unstable, most of all where that element is among its competing phases."], "values": {"unscreened_plasma_energy_of_free_electrons_eV": 3.2, "least_unscreened_plasma_energy_over_polarisations_eV": 2.81, "polarisation_of_plasmon_and_onset": "along c", "lowest_plasmon_eV": 16.82, "interband_onset_eV": null, "reflectance_percent": {"450 nm": 47, "550 nm": 50, "633 nm": 52, "650 nm": 52}, "permittivity_at_633_nm": {"ε1": 1.2, "ε2": 20}, "interband_ε2": {"0.5 eV": 46, "0.75 eV": 32, "1 eV": 26, "1.25 eV": 23, "1.5 eV": 20, "2 eV": 19, "3 eV": 12, "5 eV": 7.3}, "colour_CIELAB": {"L*": 76, "a*": 0, "b*": 2, "C*": 2}, "sunlight_absorbed_by_an_opaque_piece_percent": 47, "daylight_through_a_10_nm_film_percent": 25, "width_of_hyperbolic_range_eV": 0.0, "absorption_of_a_small_sphere_in_water_um2_per_um3": {"400 to 700 nm": 16, "700 to 1350 nm": 5.7}, "mean_interband_ε2_from_800_to_2500_nm": 28}, "structure": {"cell": {"a": 3.81, "b": 10.537, "c": 6.772}, "sites": [["Y", "4c", 0, 0.4459, 0.25], ["Co", "8f", 0, 0.16, 0.0594], ["Al", "4c", 0, 0.7259, 0.25], ["C", "4a", 0, 0, 0]], "relaxed_in": "r²SCAN", "starting_structure": "a calculated one from the Alexandria database"}, "ground_state": {"method": "r²SCAN", "program": "dft", "energy_above_hull_meV_per_atom": 95, "magnetic_order": "none"}, "notes_on_the_results": {"notes": ["The free electrons' plasma energy is 3.20 eV (2.8 along a, 3.1 along b and 3.6 along c). The plasmon is given for light polarised along c, where the crystal conducts best. That polarisation's ε₁ first rises through zero at 1.00 eV, but with an ε₂ of 14 that is too damped to count as a plasmon. The lowest zero that is sharp, or has little loss, is the plasmon at 16.82 eV.", "For light polarised along c, the ε₂ of the transitions between bands is already over 1 at 0.3 eV, the lowest energy that is looked at, so no onset is given. A clear window, in which it stays under 1 just above the plasmon, is looked for only where the plasmon lies under 5 eV.", "At 633 nm, by axis, ε is 3.8 + 17i along a, −0.62 + 25i along b and 0.34 + 18i along c. Depending on the polarisation, it reflects 47% along a, 58% along b and 52% along c, a contrast of 10 points by the unrounded values.", "The absorption of a small sphere of it in water has no strong, clear peak between 0.5 and 5 eV, but rises to 63 μm² per μm³ by 5 eV. The sphere's plasmon needs ε₁ near −3.5 and a small ε₂.", "From 2.29 eV to 4.84 eV, ε₁ is negative for one polarisation and positive for another, and that is the widest of several such stretches. But to count as hyperbolic it has to be larger in size than ε₂ in both, and no such range is 0.05 eV wide. Within that stretch it comes nearest at 2.88 eV, where ε is 2.5 + 10i along a, −6.7 + 14i along b and 2.3 + 12i along c."]}, "run_times": {"this_property": ["r²SCAN single point with independent-particle optics (10 atoms, 480 k-points, 240-point k-mesh for the optics, 126 bands, k·p interpolation between the k-points): 89 s on 4 vCPUs (AMD EPYC)."]}}